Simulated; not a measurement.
{"material": "amorphous Ta₇₅P₂₅", "nominal_atomic_percent": {"P": 25.0, "Ta": 75.0}, "how_its_cells_were_made": "The learned potential PET-MAD-S 1.6 cooled 6 melts of about 100 atoms (starting temperature 3100 to 3500 K) at 34 to 38 K/ps, with its pressure corrected to DFT's, to 45% of their starting temperature, and then to 300 K in a few ps. VASP, in r²SCAN at one k-point, without spin, then relaxed each glass's atoms and volume at 0 K. So fast a quench leaves more disorder than a real glass has, and the composition may really crystallise or unmix.", "cell": "Number 6 of 6. One cell's values scatter about the glass's.", "atoms_in_the_cell": {"P": 25, "Ta": 75}, "structure": {"method": "A learned potential's quench, relaxed in r²SCAN by VASP.", "cubic_cell_side_angstrom": 11.921, "positions_angstrom": {"P": [[9.81, 4.18, 5.81], [1.7, 11.46, 2.37], [6.73, 5.69, 0.18], [1.1, 3.69, 9.33], [4.74, 1.79, 11.42], [7.92, 8.02, 8.84], [3.3, 9.77, 8.38], [4.37, 5.84, 1.37], [10.15, 6.62, 2.35], [10.96, 2.08, 2.84], [9.59, 0.9, 10.03], [6.71, 4.79, 9.43], [7.62, 0.9, 1.37], [3.82, 2.56, 7.09], [6.37, 0.12, 8.35], [4.86, 10.5, 0.54], [2.33, 8.8, 4.39], [7.24, 3.61, 4.81], [3.51, 6.11, 6.1], [1.98, 7.54, 0.2], [8.17, 10.06, 3.95], [5.98, 7.26, 4.69], [0.12, 10.85, 10.77], [5.11, 0.27, 4.63], [10.93, 1.2, 6.73]], "Ta": [[2.52, 0.04, 11.9], [9.68, 2.11, 0.51], [1.6, 2.17, 2.53], [4.16, 0.48, 2.21], [1.97, 4.82, 4.14], [3.19, 2.16, 4.76], [2.11, 2.87, 11.86], [4.58, 4.65, 8.25], [9.55, 6.41, 7.2], [5.52, 7.99, 1.1], [0.14, 0.47, 4.47], [9.59, 10.96, 11.6], [8.24, 7.74, 0.08], [11.63, 0.23, 1.18], [11.12, 11.27, 8.52], [10.18, 8.65, 10.15], [0.07, 6.16, 8.73], [3.1, 9.41, 2.05], [7.69, 7.85, 2.88], [1.95, 4.32, 7.04], [6.97, 11.22, 6.03], [6.42, 5.16, 2.78], [4.13, 3.54, 2.39], [3.17, 2.27, 9.42], [9.05, 4.95, 0.62], [2.38, 5.73, 10.32], [0.79, 7.32, 2.73], [1.0, 8.72, 9.4], [10.8, 3.65, 8.05], [3.28, 7.29, 8.26], [9.89, 10.92, 5.75], [6.24, 6.59, 7.31], [11.36, 4.28, 11.03], [6.75, 9.76, 10.79], [6.32, 2.03, 3.32], [6.14, 1.92, 6.32], [4.1, 11.84, 7.08], [9.12, 5.89, 9.87], [8.52, 10.44, 8.49], [3.63, 8.99, 10.82], [8.56, 1.25, 7.84], [2.83, 11.26, 4.53], [7.22, 10.42, 1.58], [6.78, 3.07, 0.6], [0.18, 9.88, 3.71], [5.71, 7.05, 10.14], [7.19, 0.7, 10.76], [1.26, 7.24, 5.98], [10.05, 8.18, 4.48], [5.54, 9.76, 3.78], [8.09, 5.91, 4.96], [10.07, 9.13, 1.77], [5.77, 9.39, 8.29], [11.41, 6.84, 11.92], [1.99, 5.21, 1.23], [4.94, 4.34, 5.27], [9.04, 1.85, 5.18], [4.59, 11.61, 10.0], [11.21, 5.76, 4.7], [7.73, 8.66, 6.09], [9.07, 3.67, 3.09], [1.47, 1.31, 7.05], [4.29, 8.74, 6.02], [1.93, 11.59, 9.2], [11.55, 4.45, 2.11], [0.02, 1.54, 10.46], [4.64, 4.34, 11.23], [0.67, 9.53, 0.73], [3.79, 6.85, 3.54], [11.0, 8.72, 7.14], [9.37, 0.1, 2.95], [1.41, 10.15, 6.63], [0.03, 3.1, 5.07], [8.57, 3.22, 10.03], [7.79, 4.06, 7.25]]}}, "density": {"method": "The volume that VASP's r²SCAN gave after the learned potential's quench.", "known_error": "Against 31 measured amorphous metals it was 3% high on average, and its root-mean-square error in a change was 9%.", "g_per_cm3": 14.1}, "resistivity": {"method": "Calculated by the Kubo–Greenwood formula, in r²SCAN without spin, by our plane-wave PAW DFT code, at 500 eV on a shifted 3×3×3 mesh. The formula's delta function is broadened to a half-width of 0.1 eV at 1/e of its height. The conductivity is averaged over the axes. The structure is VASP's relaxed one, with no thermal motion, so the temperature enters only by the Fermi function. Spin–orbit coupling, localisation beyond the cell, and a real sample's impurities, voids and surfaces are left out.", "known_error": "It narrowly missed our bar on 93 measured amorphous metals with under 40% of Mn, Fe and Co. It was about 10% low on average, and the root-mean-square error of the logarithm was 26% (32% among films), against 53% for one constant. By a split made afterwards, the 71 that are based on transition metals give 21% against 28%, with 83% of clearly different pairs in the right order, where our bar is 85%. All ten that measure over 300 µΩ cm came out at 0.4 to 0.7 of that. Only one of the 93 held nitrogen, and none was a boride or phosphide of an early transition metal.", "at_300_k_microohm_cm": 182.0, "at_other_broadenings_microohm_cm": {"0.05 eV": 206.0, "0.2 eV": 172.0, "0.4 eV": 171.0}, "notes_on_the_results": {"cautions": ["Among the checked alloys that were calculated at 100 to 200 µΩ cm, one constant did as well as this method (22%), so a small difference from another such alloy may not be real."]}}, "density_of_states": {"method": "Our sums over the same levels, in r²SCAN without spin, by our plane-wave PAW DFT code, each broadened by exp(−x²/s²) with s = 0.15 eV, and counting both spins.", "known_error": "It wasn't checked against measurements. A measured Sommerfeld coefficient is larger than the bare one, by the electrons' coupling to vibrations and spins.", "at_the_fermi_level_per_ev_and_atom": 0.56}, "run_times": ["r²SCAN ground state and Kubo–Greenwood sums in our DFT code (100 atoms): 287 s on 16 vCPUs (AMD EPYC)."]}